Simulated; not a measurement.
{"material": "amorphous Nb₀.₇Ti₀.₃O₂.₃₅ on 4H-SiC", "family": "amorphous insulators on GaN and silicon carbide", "design": {"channel": "4H-SiC", "host": "Nb", "guest": "Ti", "share": 0.3, "nitrogen": 0}, "what": "band alignment of amorphous Nb₀.₇Ti₀.₃O₂.₃₅ on 4H-SiC(0001)", "method": "The line-up is the mean of 10 stacks in r²SCAN, and the insulator's edges are the median of 6 vibrating cells in dielectric-dependent PBE0. All were quenched with the learned potential PET-MAD. The channel's edges are HSE06's, with spin–orbit coupling. The code is our DFT code, but for the channel's lattice and spin–orbit shift and the permittivity, which are VASP's. The interfaces are abrupt, with no interlayer. A stack has a gap if r²SCAN gives it over 0.3 eV at its one k-point. The others are averaged in, and the barriers are unsound if they are the majority. The optical permittivity is from r²SCAN in VASP.", "check_against_measurements": {"summary": "Barriers for holes were compared with 18 photoemission values from three groups, mostly of simple oxides on GaN. A change of insulator within one group's values was 0.63 eV off, against 1.03 eV for predicting no change, but among the metal oxides alone it was hardly better than predicting no change. Barriers for electrons failed the same check (1.6 eV off, no better than no change), and oxynitrides, the interface's own dipole and the other properties are unchecked.", "properties": {"barrier for holes": {"bar": "missed, with an error in a change of 0.63 eV, where 0.5 was allowed and predicting no change gives 1.03", "least_change_taken_as_resolved": "0.65 eV"}}, "failed": {"barrier for electrons": "an error in a change of 1.63 eV, against a bar of 0.50 and 1.60 for predicting no change"}}, "known_limit": "Against 12 measured cases on GaN and SiC, ten of this method's conduction edges were within about 0.8 eV, as often high as low. MgO's was about 3 eV too low, and that of an oxide of Al and Ti 1.5 eV too high. So a change in the barrier for electrons between insulators was no better than predicting none.", "caveats": ["By our own rule, a cell is partly crystallised if its cations' strongest Bragg peak is over half a perfect crystal's. Glassy ones have 0.15 to 0.4 of it, and some lie between.", "The hybrid's gaps of these glasses can miss those of real films by about 2 eV either way. Silica's is 9.9 eV against a measured 8.9 (Afanas'ev and Stesmans, 2000), and MgO's barriers on GaN are 2.3 eV for holes and 0.1 for electrons, against a measured 1.2 and 2.8 (Supardan and colleagues, 2019)."], "percent_of_stacks_with_a_gap": 100.0, "channel_gap_ev": 3.137, "values": {"electron_barrier_ev": -0.207, "hole_barrier_ev": 2.382, "insulator_gap_ev": 5.312, "density_g_cm3": 3.106, "optical_permittivity": 3.547}, "standard_errors_of_sampling": {"electron_barrier_ev": 0.139, "hole_barrier_ev": 0.133, "insulator_gap_ev": 0.183, "density_g_cm3": 0.115, "optical_permittivity": 0.143}, "partly_crystallised_but_counted_with_the_rest": {"stacks": "1 of 10", "cells_of_the_glass": "0 of 6"}, "definitions": "The barrier for holes is the channel's valence edge less the insulator's, and that for electrons is the insulator's conduction edge less the channel's. By our own rule, the glass's valence edge passes over one filled level for every 20 anions, which in oxides usually puts it 0.2 to 0.7 eV under the highest, and with nitrogen can put it further. Its conduction edge passes over up to as many empty levels that are spread over fewer than ten atoms.", "run_times": ["r²SCAN and HSE06 on the channel's crystal in our DFT code (8 atoms): 8 s on 16 vCPUs (Intel Xeon).", "melt, quench and vibrations of the glass with PET-MAD, 6 runs (104 atoms): 1,770 to 3,631 s each on 4 vCPUs (AMD EPYC).", "r²SCAN relaxation of the glass in our DFT code, 6 runs (104 atoms): 393 to 1,127 s each on 16 vCPUs (AMD EPYC, Intel Xeon).", "levels of the glass in our DFT code, once with HSE06 and twice with dielectric-dependent PBE0, 6 runs (104 atoms): 400 to 1,163 s each on 16 vCPUs (AMD EPYC, Intel Xeon).", "melt and quench of the insulator on the channel with PET-MAD, 10 runs (274 atoms): 1,018 to 2,851 s each on 16 vCPUs (AMD EPYC, Intel Xeon).", "r²SCAN relaxation of the stack in our DFT code, 10 runs (370 atoms): 325 to 964 s each on 16 vCPUs (Intel Xeon)."]}